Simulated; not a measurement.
{"formula": "YMn2AsN", "space_group": "Cmcm", "property": "altermagnetism and spin splitting", "method": {"name": "r²SCAN", "program": "dft", "known_error": "Its classing of a given order agreed with a second analysis for all 137 antiferromagnets in our tests, so it is as sure as the calculated order and structure."}, "notes": ["In the calculated order, spins are opposed in all of the Mn–Mn pairs at 2.82 Å and in none at 2.86 Å. The real crystal's pattern can be another.", "The remaining notes are on the crystal's structure and ground state.", "r²SCAN can give a metal moments that are too large, or that the real one lacks, and can choose the wrong order."], "values": {"is_altermagnet": false, "largest_spin_moment_within_a_sphere_μB": 2.89, "best_other_order_less_best_altermagnet_meV_per_magnetic_atom": -128}, "structure": {"cell": {"a": 3.624, "b": 11.497, "c": 7.22}, "sites": [["Y", "4c", 0, 0.4644, 0.25], ["Mn", "8f", 0, 0.1601, 0.0544], ["As", "4c", 0, 0.7415, 0.25], ["N", "4a", 0, 0, 0]], "relaxed_in": "r²SCAN", "starting_structure": "a calculated one, made by putting other elements into a structure from the Materials Project or the Crystallography Open Database and relaxing it with the learned potential PET-OMat"}, "ground_state": {"method": "r²SCAN", "program": "dft", "energy_above_hull_meV_per_atom": 41, "magnetic_order": "antiferromagnetic"}, "notes_on_the_results": {"notes": ["It isn't an altermagnet, since a translation takes one spin's atoms to the other's, which makes the two spins' bands the same at every k-point. Of the orders that were searched, the best altermagnet lies 128 meV per Mn higher. That compares the best order of each sort on the structure and k-points of the search's rougher runs, and so leaves out what each gains by relaxing."]}}